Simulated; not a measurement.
{"formula": "Ca3V2O3S4", "space_group": "P6_3", "property": "band gap and magnetic moments under pressure", "method": {"name": "r²SCAN, from cells of slightly less and more volume with the shape and atoms relaxed, at 0 K", "program": "dft", "known_error": "In our tests of r²SCAN on nine mostly stiff crystals without moments, the gap's dE/d ln V was on average 1.0 eV from the measured one and its dE/dP 7 meV per GPa, though a soft crystal's error per GPa can be many times that, and those tests say nothing of a magnet's slopes."}, "notes": ["The remaining notes are on the crystal's structure and ground state.", "r²SCAN can choose the wrong magnetic order, or give one to a crystal that really has none."], "caution": "The crystal's structure or ground state is in some doubt; see the notes after the results.", "structure": {"cell": {"a": 9.243, "c": 5.791}, "sites": [["Ca", "6c", 0.0582, 0.3765, 0], ["V", "2a", 0, 0, 0.2825], ["V", "2b", "1/3", "2/3", 0.6271], ["O", "6c", 0.1375, 0.5961, 0.7294], ["S", "2b", "1/3", "2/3", 0.2442], ["S", "6c", 0.0331, 0.2273, 0.5329]], "relaxed_in": "r²SCAN", "starting_structure": "a guess, made by putting other elements into another crystal's structure, and relaxing or resizing it with learned potentials"}, "values": {"gap_slope_with_pressure_meV_per_GPa": null, "gap_slope_with_log_volume_eV": null, "least_direct_gap_slope_with_log_volume_eV": null, "log_moment_slope_with_log_volume": null, "hydrostatic_bulk_modulus_GPa": null}, "ground_state": {"method": "r²SCAN", "program": "dft", "energy_above_hull_meV_per_atom": 28, "band_gap_eV": 0.19, "magnetic_order": "ferromagnetic", "kind_of_order_is_decided_in_this_method": false}, "notes_on_the_results": {"notes": ["Under pressure the cell's shape doesn't follow smoothly, so the numbers that follow may be far off, and don't count as results. With 1% less and more volume (steps of 0.01 in ln V), and the shape and atoms relaxed, in the same magnetic order, the pressure changes by +0.62 and −0.59 GPa, which is a bulk modulus of 60.5 GPa. Each 1% of volume changes a by 0.34% and c by 0.32%. The r²SCAN gap changes by −6 meV when squeezed and by +7 meV when stretched, so dE/d ln V is 0.66 eV and dE/dP is −10.9 meV per GPa. The least direct gap changes by −8 meV when squeezed and by +8 meV when stretched, so its dE/d ln V is 0.79 eV and its dE/dP is −13.1 meV per GPa. The integral of the spin density's size, which is 0.19 μB per atom, changes by −0.14% when squeezed and by +0.13% when stretched, so d ln m/d ln V is 0.13. The net moment doesn't change.", "The remaining notes are on the crystal's structure and ground state.", "The magnetic order is undecided, since the lowest states are too close to rank with confidence.", "A distortion to a lower symmetry shifts atoms by up to 0.01 Å, which is averaged out in the structure that is given.", "Without a U, the gap in r²SCAN of a compound with moments on an open d shell can be several times too narrow."]}, "run_times": {"this_property": ["r²SCAN relaxation in a fixed cell, 9 runs (24 atoms, 96 k-points, spin-polarised): from 68 s (1 step) to 5.1 min (9 steps) on 16 vCPUs (AMD EPYC), summing to 26 min.", "r²SCAN single point with band energies, 3 runs (24 atoms, 96 k-points, bands at 119 k-points, spin-polarised): 2.2 to 2.3 min each on 16 vCPUs (AMD EPYC), summing to 6.8 min.", "Together these used 8.6 vCPU-hours."]}}